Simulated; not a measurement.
{"formula": "CaY2Te3", "space_group": "Immm", "property": "Bader charges", "method": {"name": "r²SCAN+rVV10, with Bader's analysis of the density", "program": "our DFT code", "known_error": "In our tests on over 100 crystals, our DFT code's and VASP's mean charges of an element differed by 0.01 e in the median, and by about 0.3 e at most, in perchlorates, where our DFT code's match a calculation with all the electrons."}, "notes": ["A Bader charge is not an oxidation state: in a salt it's usually smaller, and in an alloy it also counts how the atoms share the space.", "Our own script averages the atoms' charges, and gives any maximum of the density on a bond between two like atoms of a non-metal or metalloid to those atoms.", "Electrons between the atoms, as in an electride, count as an atom's unless the density has a maximum there.", "The values leave out spin–orbit coupling."], "caution": "The crystal's structure or ground state is in some doubt; see the notes after the results.", "values": {"mean_charges_e": {"Ca": 1.4, "Y": 1.66, "Te": -1.57}, "mean_basin_volumes_Å3": {"Ca": 14.3, "Y": 17.5, "Te": 42.8}}, "structure": {"cell": {"a": 4.362, "b": 6.187, "c": 13.16}, "sites": [["Ca", "2a", 0, 0, 0], ["Y", "4i", 0, 0, 0.3357], ["Te", "2d", 0.5, 0, 0.5], ["Te", "4j", 0.5, 0, 0.1682]], "relaxed_in": "r²SCAN+rVV10", "starting_structure": "a calculated one from the Alexandria database"}, "ground_state": {"method": "r²SCAN+rVV10", "program": "our DFT code", "energy_above_hull_meV_per_atom": 35, "magnetic_order": "none"}, "notes_on_the_results": {"notes": ["The remaining notes are on the crystal's structure and ground state.", "Another structure of this formula, one from OQMD in space group P-3m1, lies 16 meV per atom below the crystal."]}, "run_times": {"this_property": ["Our DFT code, r²SCAN+rVV10 single point with Bader charges (6 atoms, 480 k-points): 64 s on 4 vCPUs (Intel Xeon)."]}}